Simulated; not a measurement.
{"formula": "Cr2WO6", "space_group": "P4_2/mnm", "property": "surface energy and band edges", "of": {"face": "(0 0 1)", "termination": "CrO2, with WO2 at 1.44 Å beneath it as cut"}, "method": {"name": "r²SCAN+U (U = 1 eV on Cr and 3 eV on W) on a slab, with HSE06 for the band edges that are marked so", "program": "dft", "known_error": "Magnets with a gap are untested, and on ten faces of other crystals ionisation energies were on average 0.8 eV too low in r²SCAN and 0.4 eV off in HSE06, and up to 1.7 and 1.1 too low. No slab in those tests had a U."}, "notes": ["The slab was started in the crystal's magnetic order, and no other was tried at the face.", "The band edges are the crystal's own, and leave out the face's states in the gap.", "The moments are sizes, for each element's outermost atoms, however deep those lie. Each is within a sphere whose radius is about 0.4 of its atom's shortest bond, so a change in that bond at the face changes the value by that alone.", "The cut breaks 19.0 Cr–O (2.00 Å) bonds per nm², for the two new faces together.", "With a U, the d or f electrons at a face may have several states, and no other was sought.", "The slab is bare and stoichiometric. A learned potential (PET-OMat) chose its cut and starting positions, from which r²SCAN+U relaxed it, with its middle held. A reconstruction may have been missed.", "The values leave out spin–orbit coupling.", "The remaining notes are on the crystal's structure and ground state.", "In our tests on oxides, the gap in r²SCAN with a U missed measured ones by 0.5 eV on average, and was about as often too wide as too narrow.", "r²SCAN+U can choose the wrong magnetic order, or give one to a crystal that really has none."], "values": {"surface_energy_J_per_m2": 1.66, "ionisation_energy_eV": 4.63, "electron_affinity_eV": 2.86, "ionisation_energy_hse06_eV": 5.39, "electron_affinity_hse06_eV": 2.55, "gap_at_face_eV": 1.36, "empty_surface_states_below_conduction_bottom_eV": 0.42, "tensile_surface_stress_averaged_over_directions_N_per_m": -0.1, "outer_atoms_move_out_from_slab_middle_A": {"O": -0.04, "Cr": -0.2}, "moment_within_spheres_of_topmost_atoms_μB": {"Cr": 2.24}, "their_moment_within_spheres_in_the_crystal_μB": {"Cr": 2.4}}, "structure": {"cell": {"a": 4.587, "c": 8.892}, "sites": [["Cr", "4e", 0, 0, 0.3351], ["W", "2a", 0, 0, 0], ["O", "4f", 0.299, 0.299, 0], ["O", "8j", 0.3048, 0.3048, 0.3396]], "relaxed_in": "r²SCAN+U (U = 1 eV on Cr and 3 eV on W)", "starting_structure": "a measured one from the Crystallography Open Database", "slab": {"atoms": 54, "thickness_A": 26.7, "surface_cell": {"a": 4.59, "b": 4.59, "gamma": 90.0}}}, "ground_state": {"method": "r²SCAN+U", "program": "dft", "energy_above_hull_meV_per_atom": 0, "magnetic_order": "antiferromagnetic"}, "run_times": {"this_property": ["The learned potential PET-OMat, first guess at the structure, which DFT may not use (18 atoms): 11 s on 4 vCPUs (Intel Xeon).", "The learned potential PET-OMat, screening and relaxations of candidate slabs, 4 runs: from 50 s (at most 96 atoms, 1 face) to 3.8 min (at most 96 atoms, 11 faces) on 16 vCPUs, summing to 8.6 min.", "r²SCAN+U relaxation in a fixed cell, 8 runs (spin-polarised, cell with vacuum): from 18 s (36 atoms, 16 k-points, 4 steps) to 4.7 min (108 atoms, 12 k-points, 6 steps) on 16 vCPUs (AMD EPYC), summing to 15 min.", "r²SCAN+U single point, 11 runs (spin-polarised, cell with vacuum): from 17 s (36 atoms, 25 k-points) to 4.3 min (108 atoms, 20 k-points) on 16 vCPUs (AMD EPYC), summing to 16 min.", "r²SCAN+U single point, 5 runs (spin-polarised): from 18 s (18 atoms, 75 k-points) to 1.8 min (18 atoms, 220 k-points) on 4 vCPUs (AMD EPYC), summing to 3.4 min.", "r²SCAN+U single point with band energies, 4 runs (spin-polarised, cell with vacuum): from 59 s (54 atoms, 25 k-points, bands at 17 k-points) to 6.8 min (108 atoms, 20 k-points, bands at 16 k-points) on 16 vCPUs (AMD EPYC), summing to 18 min.", "r²SCAN+U single point with band energies (18 atoms, 75 k-points, bands at 1 k-point, spin-polarised): 22 s on 4 vCPUs (AMD EPYC).", "HSE06 single point with band energies (18 atoms, 75 k-points, bands at 6 k-points, spin-polarised): 66 s on 16 vCPUs (AMD EPYC).", "HSE06 single point, unfinished, 2 runs (72 atoms, spin-polarised, cell with vacuum): 5.0 h (4 k-points) and 5.0 h (6 k-points) on 16 vCPUs (AMD EPYC).", "HSE06 single point, 2 runs (spin-polarised, cell with vacuum): 8.9 min (36 atoms, 9 k-points) and 41 min (54 atoms, 6 k-points) on 16 vCPUs (AMD EPYC).", "Together these used 189 vCPU-hours.", "These runs were for 4 cuts of its faces together."]}}